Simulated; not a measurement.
{"formula": "CsRb2Mn3Cl9", "space_group": "R-3m", "property": "magnetocrystalline anisotropy and orbital moments", "method": {"name": "r²SCAN with spin–orbit coupling, in the projected form, by second variation", "program": "dft", "known_error": "On insulators with first-row d³ or high-spin d⁵ ions in our tests, it missed the measured anisotropy by up to 0.35 meV per magnetic atom. On eight of those in the DFT code, second variation missed by up to 0.13 meV, which was half of that crystal's measured value, and gave the wrong sign for one with a tiny anisotropy. r²SCAN has no unique form for spins that can tilt. On 60 random magnets with small cells, in the DFT code but with older PAW data and coarser k-meshes, the spin–orbit part in its multicollinear form, which we trust less, differed from the projected form's by a median of 21%, and had the other sign for 6. In the projected form, second variation came within 10% of self-consistent runs for 56 of the 58 of those that had both."}, "notes": ["In the calculated order, spins are opposed in all of the Mn1–Mn2 pairs at 3.09 Å. An element's sites are numbered as they come in the structure. The real crystal's pattern can be another.", "The anisotropy is for 0 K, and includes the dipolar energy. We haven't tested the orbital moments against measurements.", "The remaining notes are on the crystal's structure and ground state.", "In our tests on five chlorides and bromides, the gap in r²SCAN with a U was up to 1.5 eV too narrow.", "r²SCAN+U+rVV10 can choose the wrong magnetic order, or give one to a crystal that really has none."], "caution": "Some of these results are doubtful; see the notes after them.", "values": {"anisotropy_constant_MJ_per_m3": -0.11, "anisotropy_energy_meV_per_magnetic_atom": -0.088, "easy_plane_at_right_angles_to": "c", "direction_is_clear_of_the_known_error": false, "orbital_moments_μB": {"spins along c": {"Mn1": 0.005, "Mn2": 0.005}, "spins along a": {"Mn1": 0.005, "Mn2": 0.005}}}, "structure": {"cell": {"a": 7.129, "c": 27.056}, "sites": [["Cs", "3a", 0, 0, 0], ["Rb", "6c", 0, 0, 0.2208], ["Mn", "3b", 0, 0, 0.5], ["Mn", "6c", 0, 0, 0.3856], ["Cl", "9e", 0.5, 0, 0], ["Cl", "18h", 0.1626, 0.8374, 0.5564]], "relaxed_in": "r²SCAN+U+rVV10 (U = 1.7 eV on Mn)", "starting_structure": "a calculated one, made by putting other elements into a structure from the Materials Project or the Crystallography Open Database and relaxing it with the learned potential PET-OMat"}, "ground_state": {"method": "r²SCAN+U+rVV10", "program": "dft", "energy_above_hull_meV_per_atom": 4, "magnetic_order": "antiferromagnetic"}, "notes_on_the_results": {"notes": ["Spin–orbit coupling is added to the collinear state by second variation. In r²SCAN the spin moments within atomic spheres are Mn1 ±4.41, Mn2 ±4.39 μB. This calculation leaves out the U, so its moments and gap differ from the ground state's. Without spin–orbit coupling, and on a rough k-mesh, the gap is about 3.4 eV.", "The spins come out lying in the plane at right angles to c. Along c they cost 0.088 meV per magnetic atom more, so K = −0.107 MJ/m³. In our tests on insulators semilocal functionals have missed by as much as this K, so which direction is easiest is in some doubt.", "In meV per magnetic atom, the energy along a less that along c is made of −0.017 from spin–orbit coupling in second variation and −0.071 from the dipolar fields between the atoms (without a sample's shape). Half the change in each element's spin–orbit energy is Cs +0.000, Rb +0.000, Mn −0.015, Cl −0.002. That splits what two elements cause together equally between them, and would add up to the first part if second order were exact.", "Orbital moments are means over a site's atoms, projected on orthogonalised (Löwdin) atomic orbitals, in second variation, and positive where parallel to the atom's spin.", "The dipolar part is summed over the spin density of the run without spin–orbit coupling. It leaves out each atom's field on itself, taking an atom to be all the points that lie nearest to it. With touching spheres as the atoms, it would be −0.072 meV per magnetic atom, in place of −0.071.", "In its projected form, r²SCAN sees the spin density only along the direction that is being tested, so a tilt of the spins away from that direction has no exchange field.", "The finest k-mesh has 128 points, with a smearing of 0.05 eV. The directions are compared by their free energies at that smearing. The PAW data and the cutoff, of 528 eV, are the defaults of the DFT code."]}, "run_times": {"this_property": ["r²SCAN single point (30 atoms, 16 k-points, spin-polarised): 48 s on 8 vCPUs (Intel Xeon).", "NumPy and SciPy, dipolar sum over the spin density: 46 s on 8 vCPUs (Intel Xeon).", "r²SCAN single point with force-theorem magnetic anisotropy, continued from the converged state, 2 runs (30 atoms, 16 k-points, spin-polarised): 61 s and 2.6 min (128-point k-mesh for the non-self-consistent bands) on 8 vCPUs (Intel Xeon).", "Together these used 41 vCPU-minutes."]}}